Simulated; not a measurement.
{"formula": "ZnAl2O4", "space_group": "Fd-3m", "property": "the elastic constants, and the bulk, shear and Young's moduli", "method": {"name": "small strains, starting from the crystal as relaxed in vdW-DF2", "program": "VASP 6.6.1", "run_in": "vdW-DF2", "as_run": ["VASP strained the relaxed crystal, in vdW-DF2."], "in_general": "The cell is strained slightly along each independent direction, its atoms are relaxed, and the elastic constants are read from the stresses, in the ground state's own method and magnetic order. The moduli are Hill's means for a dense polycrystal at 0 K. They say how a perfect crystal gives at first, and nothing of when it yields or breaks. Our DFT code, VASP or ABINIT gives the forces and stresses, and our own scripts fit the constants to them. Outside our DFT code they also relax the atoms, and they correct VASP's stress for its cutoff."}, "notes": ["VASP strained the relaxed crystal, in vdW-DF2."], "values": {"bulk_modulus_in_GPa": 176, "shear_modulus_in_GPa": 100, "Young's_modulus_in_GPa": 253}, "structure": {"origin_choice": 2, "cell": {"a": 8.274}, "sites": [["Zn", "8a", 0.125, 0.125, 0.125], ["Al", "16d", 0.5, 0.5, 0.5], ["O", "32e", 0.2649, 0.2649, 0.2649]], "relaxed_in": "vdW-DF2", "starting_structure": "a measured one from the Crystallography Open Database"}, "notes_on_the_results": {"notes": ["Elastic constants in GPa (atoms relaxed under strains of about 1%): C₁₁ = 260, C₁₂ = 134, C₄₄ = 137.", "A polycrystal, by Hill's mean: bulk modulus 176 GPa, shear modulus 100 GPa, Young's modulus 253 GPa, Poisson's ratio 0.26."]}, "run_times": {"this_calculation": ["The learned potential PET-OMat, finite-difference Hessian to precondition DFT's relaxation, 3 runs (14 atoms): 9 s each on 4 vCPUs (Intel Xeon), summing to 27 s.", "VASP, vdW-DF2 relaxation in a fixed cell for the elastic constants, 3 runs (14 atoms, 5×5×5 k-mesh): from 43 s (1 step) to 2.9 min (3 steps) on 16 vCPUs (Intel Xeon), summing to 6.1 min.", "Together these used 99 vCPU-minutes."]}}